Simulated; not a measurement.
{"formula": "K2CuNbS4", "space_group": "Fddd", "property": "the gap in a hybrid whose exact exchange follows the crystal's screening at every distance", "method": {"name": "a range-separated dielectric-dependent hybrid, starting from the crystal as relaxed in r²SCAN+rVV10", "program": "dft", "run_in": "DD-RSH-CAM with spin–orbit coupling", "in_general": "DD-RSH-CAM (Chen et al., 2018, Phys. Rev. Materials 2, 073803) has full exact exchange at short range, and at long range a share 1/ε∞, by r²SCAN. Elements beyond Ni bring spin–orbit coupling, except beside some lanthanides. Zero-point motion is omitted. On 37 semiconductors without O or Cu, at measured cells, its mean error was 0.16 eV, and plain HSE06's 0.22. Many oxides' gaps are 0.5 to 1 eV too wide. The DFT code gives the permittivity, the screening and the levels. Our own scripts fit the range, and find the band edges, taking levels between the k-mesh's points from a like hybrid of shorter range.", "caveats": ["Where a band edge is made of d levels whose shell isn't full, DD-RSH-CAM's gap can be far too wide: by 1 to 3 eV in the monoxides from MnO to NiO (Liu et al., 2020, J. Phys.: Condens. Matter 32, 015502). In our tests it is 0.7 eV too wide in TiO₂, whose shell is empty, and in LiCoO₂, whose cobalt has no moment, it is 6.5 eV where HSE06 gives 4.2. In our tests DD-RSH-CAM gives Cu₂O its measured gap, but makes those of CuCl, CuBr and CuI 0.5 to 0.8 eV too wide."]}, "notes": ["Where a band edge is made of d levels whose shell isn't full, DD-RSH-CAM's gap can be far too wide: by 1 to 3 eV in the monoxides from MnO to NiO (Liu et al., 2020, J. Phys.: Condens. Matter 32, 015502). In our tests it is 0.7 eV too wide in TiO₂, whose shell is empty, and in LiCoO₂, whose cobalt has no moment, it is 6.5 eV where HSE06 gives 4.2. In our tests DD-RSH-CAM gives Cu₂O its measured gap, but makes those of CuCl, CuBr and CuI 0.5 to 0.8 eV too wide."], "structure": {"origin_choice": 2, "cell": {"a": 5.525, "b": 12.969, "c": 22.868}, "sites": [["K", "16g", 0.125, 0.125, 0.446], ["Cu", "8a", 0.125, 0.125, 0.125], ["Nb", "8b", 0.125, 0.125, 0.625], ["S", "32h", 0.1196, 0.2732, 0.9313]], "relaxed_in": "r²SCAN+rVV10", "starting_structure": "a measured one from the Crystallography Open Database"}, "values": {"band_gap_by_DD-RSH-CAM_in_eV": 4.02, "excess_of_the_least_direct_gap_over_the_band_gap_by_DD-RSH-CAM_in_eV": 0.2, "electronic_permittivity_by_r²SCAN": 4.42, "inverse_range_of_the_screening_in_Å⁻¹": 1.22}, "notes_on_the_results": {"notes": ["The DFT code calculated the crystal as relaxed in r²SCAN+rVV10, with no atom moved, and made its orbitals self-consistent in the dielectric-dependent hybrid DD-RSH-CAM. Here its share of exact exchange falls from 100% at short range to 22.6% at long range, and the rest is PBE's. The share is half way down when two electrons are 0.39 Å apart.", "The share at long range is the inverse of the electronic permittivity, which by perturbation theory in r²SCAN is 4.42, the mean of the principal values 3.73, 4.03 and 5.48.", "The inverse range, μ = 1.22 Å⁻¹, is fitted to the screening, as calculated at 1706 wavevectors in the random-phase approximation on r²SCAN's bands.", "Band gap in DD-RSH-CAM, with spin–orbit coupling: 4.02 eV, indirect, from a point near k = (0.48, 0.02, 0.19) to a point near k = (0, 0, 0.72). The least direct gap is 4.21 eV, at a point near k = (0.47, 0, 0). Without the coupling the band gap is the same. The change that the coupling makes was found on a coarser k-mesh. Here k is in the reciprocal axes of the conventional cell."]}, "run_times": {"this_calculation": ["r²SCAN DFPT permittivity and Born charges with their ground state (16 atoms, 48 k-points, further k-points of its own for the field's response): 16 s on 16 vCPUs (Intel Xeon).", "RPA@r²SCAN dielectric matrix at one q-point with its ground state (16 atoms, 3 k-points, 1,709 empty bands, 150 eV screening cutoff): 38 s on 16 vCPUs (AMD EPYC).", "DD-RSH-CAM single point, 2 runs (16 atoms): 2.1 min (15 k-points) and 2.7 min (30 k-points) on 16 vCPUs (Intel Xeon).", "DD-RSH-CAM's screened stand-in single point with band energies, 2 runs (16 atoms): 2.3 min (30 k-points, bands at 5 k-points) and 4.0 min (15 k-points, bands at 6 k-points) on 16 vCPUs.", "r²SCAN+SOC single point with band energies (16 atoms, 20 k-points, with a search for the band edges over many further k-points): 23 s on 16 vCPUs (Intel Xeon).", "DD-RSH-CAM+SOC single point (16 atoms, 15 k-points): 9.6 min on 16 vCPUs (Intel Xeon).", "DD-RSH-CAM's screened stand-in+SOC single point with band energies (16 atoms, 15 k-points, bands at 4 k-points): 8.9 min on 32 vCPUs (Intel Xeon).", "Together these used 11 vCPU-hours."]}}